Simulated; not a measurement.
{"formula": "LaPN2", "space_group": "C2/c", "property": "dielectric response", "method": {"name": "r²SCAN perturbation theory, at 0 K", "program": "dft", "known_error": "In our tests against measurements, in r²SCAN, electronic permittivities of main-group and closed-shell compounds were typically 4% too high (65 crystals), and static ones under 20 were 4% off (85, mostly measured at room temperature)."}, "notes": ["In our tests on crystals that have gaps under 1.5 eV and no Pb or Bi, the electronic permittivity was up to 40% off.", "The indices and the reflectance, at normal incidence, hold well below the gap and above the vibrations, and the polarisability is by Clausius and Mossotti's relation. A single permittivity is a mean over directions, and the single index and the reflectance follow from the mean electronic permittivity. The principal indices are listed lowest first, and the birefringence is their spread.", "Tensors have x along a and y in the plane of a and b, and a Born tensor is that of the atom at its site's listed position, with a row for each direction of the field.", "The listed frequencies are harmonic, at Γ and transverse, with each degenerate set given once. Stability away from Γ wasn't calculated."], "caution": "Some of these results are doubtful; see the notes after them.", "structure": {"cell": {"a": 7.014, "b": 6.366, "c": 6.986, "beta": 116.06}, "sites": [["La", "4e", 0, 0.1502, 0.25], ["P", "4e", 0, 0.656, 0.25], ["N", "8f", 0.1208, 0.2094, 0.6435]], "relaxed_in": "r²SCAN", "starting_structure": "a calculated one from the Open Quantum Materials Database"}, "values": {"static_permittivity": 15.3, "electronic_permittivity": 5.89, "ionic_permittivity": 9.4, "refractive_index": 2.43, "principal_refractive_indices": [2.165, 2.436, 2.655], "birefringence": 0.489, "reflectance_below_the_gap": 0.173, "electronic_polarisability_Å3_per_formula_unit": 10.4, "static_permittivity_tensor": [[16.3, 0, -1.9], [0, 13.3, 0], [-1.9, 0, 16.2]], "electronic_permittivity_tensor": [[6.39, 0, -1.06], [0, 5.93, 0], [-1.06, 0, 5.34]], "born_charges_e": [{"site": "La", "mean": 4.19, "tensor": [[4.21, 0, -0.28], [0, 3.92, 0], [-0.06, 0, 4.43]]}, {"site": "P", "mean": 1.48, "tensor": [[2.66, 0, -1.67], [0, 1.01, 0], [-1.71, 0, 0.77]]}, {"site": "N", "mean": -2.84, "tensor": [[-3.44, 0.57, 0.98], [0.08, -2.47, -0.31], [0.89, -0.55, -2.6]]}], "infrared_active_frequencies_cm-1": [133, 202, 214, 242, 277, 376, 541, 961, 970], "permittivity_that_each_adds": [1.45, 1.54, 2.13, 1.53, 1.82, 0.04, 0.23, 0.08, 0.58], "other_optical_frequencies_cm-1": [87, 95, 149, 161, 189, 196, 249, 301, 324, 543, 972, 990], "highest_polar_longitudinal_frequency_cm-1": 1089}, "ground_state": {"method": "r²SCAN", "program": "dft", "energy_above_hull_meV_per_atom": 203, "magnetic_order": "none"}, "notes_on_the_results": {"notes": ["The k-mesh may be coarse for the vibrations. It wasn't refined further, since a small error in their forces would change the static permittivity by under 4%.", "Of the 9.40 that the ions add to the mean permittivity, 2.13 comes from the vibration at 214 cm⁻¹ (kinetic energy 39% N, 32% P and 30% La), 1.82 from that at 277 cm⁻¹ (82% N and 12% P) and 1.54 from that at 202 cm⁻¹ (44% P, 31% N and 25% La). The lowest vibration that adds 0.1 or more is at 133 cm⁻¹ (72% P and 23% La), and adds 1.45. The polar vibrations' mean frequency, weighted by what each adds and taken over inverse squares, is 208 cm⁻¹.", "The lowest optical vibration's kinetic energy is 71% La and 23% P, and the highest one's 61% N and 39% P.", "The structure's symmetry forbids piezoelectricity.", "The remaining notes are on the crystal's structure and ground state.", "At its size, the gap in r²SCAN is typically 20 to 40% too narrow, by our tests, and can be under half the real one."]}, "run_times": {"this_property": ["r²SCAN DFPT Γ-point phonons, permittivity and Born charges with their ground state (8 atoms, 128 k-points, further k-points of its own for the field's response): 33 s on 16 vCPUs (Intel Xeon)."]}}